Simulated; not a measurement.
{"series": "XPS lines: the dangling bonds of one stack, in a stack of HfO₂/SiO₂ on Si(001)", "what_changes": "its site. The atom with the hole differs too, as each member says", "about": "These values are gathered from the members' own records, and the series may have further members that aren't given here. A pair of members is compared in the methods that have both. The methods disagree on it if two put it in opposite orders, each by more than any stated margin, and it's otherwise too close to tell if one is within that margin. Signs are counted likewise. A percentage is null where the mean size is within the margin. Agreement between methods doesn't show that they're right.", "quantities": [{"quantity": "the change that the defect makes in an atom's O 1s binding energy, in eV, with the defect in charge −1", "methods_and_checks": ["XPS binding energies by ΔSCF in VASP 6.6.1, with plane waves to 420 eV and PAW potentials, in the screened hybrid HSE06, the meta-GGA r²SCAN and the GGA PBEsol, each self-consistent. A binding energy is the total energy with one core electron taken from one atom, less the ground state's, with the atoms held. The valence electrons relax about the hole. The hole is spherical and has no spin, and the other core electrons are frozen, so there are no multiplets, spin–orbit splittings, satellites or widths. The structures were relaxed beforehand in our DFT code's HSE06. The runs have the one k-point (¼, ¼, ¼). The electron leaves the cell, and the hole's periodic images are removed by this study's own solution of Komsa and Pasquarello's model, with the layers' calculated optical permittivities. That leaves a lone hole at its nearest interface, with the thick layer on each side going on for ever, and with any layer of under 8.5 Å between them as it is. No layer has free carriers. The defect has the lowest form that a search found near its site, from starts that were built by rule or proposed by learned potentials. It's named as it was built, and its bonds show what it became. Only a few of the added and near atoms have a hole. Most near ones were picked for a bond to an added atom or for the largest change of their potential in our DFT code, so they aren't typical. Each charge has the spin that a search for lower electronic states found in our DFT code, and keeps it with the hole. Of the charges that stayed at the defect, those given are up to three that HSE06 has lowest as the Fermi level crosses the gap of Si, with the one at its top, and the neutral one of a bare O vacancy. None under −4 was tried, and those over +4 only for some impurities and added protons. The defect's own images are removed by that model too, with static permittivities, and its cell is lined up with the clean stack at the far atoms. Each binding energy is calculated as a difference from the same line in a gas, and put on an absolute scale by the measured O 1s at 539.9 eV in H₂O (as given in Huang, J. Chem. Theory Comput., 20, 7990, 2024). A shift uses no measured value. The valence edge of Si is its bulk's, at the layer's middle in the clean stack, in each functional's own bands, and a crystal's includes spin–orbit coupling. Its distance from this cell's last filled level is our DFT code's, with r²SCAN's for PBEsol. A measurement from the Fermi level is higher by that level's height over the edge. Against measurements, this study's HSE06 values (r²SCAN's at metals) were off on average by 0.32 eV (28.4%) in 55 shifts of atoms at interfaces or defects (with the right sign in 50 of the 51 of 0.3 eV or more), 0.33 eV (12.1%) in 16 shifts between layers (with the right sign in 16 of the 16 of 0.3 eV or more) and 0.42 eV (42% of a typical shift of 1 eV) in 38 lines counted from another element's or from a metal's Fermi level. Our marks are 25% with nine right signs in ten for each of the first two groups, and 0.5 eV for the third. By those, the first misses. Without GeO₂'s values, whose miss led us to change Ge's PAW file, the first group was 0.29 eV (26.6%) off, and the first misses. 49 more measured values have no calculated one. A measured peak's assignment to a bonding is itself often inferred, and some were measured on another shell, as Ga's and Ge's 3d. Of the shifts in the first two groups, O's 12 were 0.50 eV (32.1%) off. As a test of the frozen core, HSE06's shifts between gas molecules were set against all-electron ΔSCF in PySCF: O 1s was, on average over 15 shifts, 0.02 eV (1%) off. Each value is one atom's, in one small model, and atoms of one bonding differ by a few tenths of an eV in a glass. The core is frozen but for the hole."], "members": [{"member": "a dangling bond on Si, backed by three Si (built at H104), 0.2 Å into the Si from interface 1: O103, 3.4 Å from the defect's centre, with bonds to two Si", "HSE06": -0.55, "r²SCAN": -0.53, "PBEsol": -0.45}, {"member": "a dangling bond on Si, backed by three Si (built at H116), 0.4 Å into the Si from interface 4: O115, 3.5 Å from the defect's centre, with bonds to two Si", "HSE06": -0.5, "r²SCAN": -0.47, "PBEsol": -0.4}, {"member": "a dangling bond on Si, backed by two Si and one O (built at H114), 0.1 Å into the Si from interface 4: O110, 1.7 Å from the defect's centre, with bonds to two Si", "HSE06": -1.09, "r²SCAN": -1.04, "PBEsol": -0.91}], "agreement": {"margin": 0.1, "all methods": {"on_each_member's_sign": {"agree": 3, "disagree": 0}, "on_each_pair's_order": {"agree": 2, "disagree": 0, "too_close_to_tell": 1}}, "r²SCAN against HSE06": {"on_each_member's_sign": {"agree": 3, "disagree": 0}, "on_each_pair's_order": {"agree": 2, "disagree": 0, "too_close_to_tell": 1}, "mean_difference": 0.0333, "mean_absolute_difference_as_percent_of_the_mean_size": 4.7, "mean_absolute_difference_in_changes_between_members_as_percent_of_their_mean_size": 5.1}, "PBEsol against HSE06": {"on_each_member's_sign": {"agree": 3, "disagree": 0}, "on_each_pair's_order": {"agree": 2, "disagree": 0, "too_close_to_tell": 1}, "mean_difference": 0.127, "mean_absolute_difference_as_percent_of_the_mean_size": 17.8, "mean_absolute_difference_in_changes_between_members_as_percent_of_their_mean_size": 13.6}}}, {"quantity": "the change that the defect makes in an atom's Si 2p binding energy, in eV, with the defect in charge −1", "methods_and_checks": ["XPS binding energies by ΔSCF in VASP 6.6.1, with plane waves to 420 eV and PAW potentials, in the screened hybrid HSE06, the meta-GGA r²SCAN and the GGA PBEsol, each self-consistent. A binding energy is the total energy with one core electron taken from one atom, less the ground state's, with the atoms held. The valence electrons relax about the hole. The hole is spherical and has no spin, and the other core electrons are frozen, so there are no multiplets, spin–orbit splittings, satellites or widths. The structures were relaxed beforehand in our DFT code's HSE06. The runs have the one k-point (¼, ¼, ¼). The electron leaves the cell, and the hole's periodic images are removed by this study's own solution of Komsa and Pasquarello's model, with the layers' calculated optical permittivities. That leaves a lone hole at its nearest interface, with the thick layer on each side going on for ever, and with any layer of under 8.5 Å between them as it is. No layer has free carriers. The defect has the lowest form that a search found near its site, from starts that were built by rule or proposed by learned potentials. It's named as it was built, and its bonds show what it became. Only a few of the added and near atoms have a hole. Most near ones were picked for a bond to an added atom or for the largest change of their potential in our DFT code, so they aren't typical. Each charge has the spin that a search for lower electronic states found in our DFT code, and keeps it with the hole. Of the charges that stayed at the defect, those given are up to three that HSE06 has lowest as the Fermi level crosses the gap of Si, with the one at its top, and the neutral one of a bare O vacancy. None under −4 was tried, and those over +4 only for some impurities and added protons. The defect's own images are removed by that model too, with static permittivities, and its cell is lined up with the clean stack at the far atoms. Each binding energy is calculated as a difference from the same line in a gas, and put on an absolute scale by the measured Si 2p at 107.3 eV in SiH₄ (as given in Ozaki, arXiv:1607.05544, 2016). A shift uses no measured value. The valence edge of Si is its bulk's, at the layer's middle in the clean stack, in each functional's own bands, and a crystal's includes spin–orbit coupling. Its distance from this cell's last filled level is our DFT code's, with r²SCAN's for PBEsol. A measurement from the Fermi level is higher by that level's height over the edge. Against measurements, this study's HSE06 values (r²SCAN's at metals) were off on average by 0.32 eV (28.4%) in 55 shifts of atoms at interfaces or defects (with the right sign in 50 of the 51 of 0.3 eV or more), 0.33 eV (12.1%) in 16 shifts between layers (with the right sign in 16 of the 16 of 0.3 eV or more) and 0.42 eV (42% of a typical shift of 1 eV) in 38 lines counted from another element's or from a metal's Fermi level. Our marks are 25% with nine right signs in ten for each of the first two groups, and 0.5 eV for the third. By those, the first misses. Without GeO₂'s values, whose miss led us to change Ge's PAW file, the first group was 0.29 eV (26.6%) off, and the first misses. 49 more measured values have no calculated one. A measured peak's assignment to a bonding is itself often inferred, and some were measured on another shell, as Ga's and Ge's 3d. Of the shifts in the first two groups, Si's 36 were 0.20 eV (10.8%) off. As a test of the frozen core, HSE06's shifts between gas molecules were set against all-electron ΔSCF in PySCF: Si 2p was, on average over 5 shifts, 0.26 eV (12%) too large. Each value is one atom's, in one small model, and atoms of one bonding differ by a few tenths of an eV in a glass. The core is frozen but for the hole."], "members": [{"member": "a dangling bond on Si, backed by three Si (built at H104), 0.2 Å into the Si from interface 1: Si93, 0.0 Å from the defect's centre, with bonds to three Si", "HSE06": -1.5, "r²SCAN": -1.47, "PBEsol": -1.24}, {"member": "a dangling bond on Si, backed by three Si (built at H116), 0.4 Å into the Si from interface 4: Si6, 0.0 Å from the defect's centre, with bonds to three Si", "HSE06": -1.45, "r²SCAN": -1.43, "PBEsol": -1.18}, {"member": "a dangling bond on Si, backed by two Si and one O (built at H114), 0.1 Å into the Si from interface 4: Si4, 0.0 Å from the defect's centre, with bonds to two Si and one O", "HSE06": -1.63, "r²SCAN": -1.61, "PBEsol": -1.37}], "agreement": {"margin": 0.1, "all methods": {"on_each_member's_sign": {"agree": 3, "disagree": 0}, "on_each_pair's_order": {"agree": 2, "disagree": 0, "too_close_to_tell": 1}}, "r²SCAN against HSE06": {"on_each_member's_sign": {"agree": 3, "disagree": 0}, "on_each_pair's_order": {"agree": 2, "disagree": 0, "too_close_to_tell": 1}, "mean_difference": 0.0233, "mean_absolute_difference_as_percent_of_the_mean_size": 1.5, "mean_absolute_difference_in_changes_between_members_as_percent_of_their_mean_size": 5.6}, "PBEsol against HSE06": {"on_each_member's_sign": {"agree": 3, "disagree": 0}, "on_each_pair's_order": {"agree": 2, "disagree": 0, "too_close_to_tell": 1}, "mean_difference": 0.263, "mean_absolute_difference_as_percent_of_the_mean_size": 17.2, "mean_absolute_difference_in_changes_between_members_as_percent_of_their_mean_size": 5.6}}}, {"quantity": "the change that the defect makes in an atom's O 1s binding energy, in eV, with the defect in charge 0", "methods_and_checks": ["XPS binding energies by ΔSCF in VASP 6.6.1, with plane waves to 420 eV and PAW potentials, in the screened hybrid HSE06, the meta-GGA r²SCAN and the GGA PBEsol, each self-consistent. A binding energy is the total energy with one core electron taken from one atom, less the ground state's, with the atoms held. The valence electrons relax about the hole. The hole is spherical and has no spin, and the other core electrons are frozen, so there are no multiplets, spin–orbit splittings, satellites or widths. The structures were relaxed beforehand in our DFT code's HSE06. The runs have the one k-point (¼, ¼, ¼). The electron leaves the cell, and the hole's periodic images are removed by this study's own solution of Komsa and Pasquarello's model, with the layers' calculated optical permittivities. That leaves a lone hole at its nearest interface, with the thick layer on each side going on for ever, and with any layer of under 8.5 Å between them as it is. No layer has free carriers. The defect has the lowest form that a search found near its site, from starts that were built by rule or proposed by learned potentials. It's named as it was built, and its bonds show what it became. Only a few of the added and near atoms have a hole. Most near ones were picked for a bond to an added atom or for the largest change of their potential in our DFT code, so they aren't typical. Each charge has the spin that a search for lower electronic states found in our DFT code, and keeps it with the hole. Of the charges that stayed at the defect, those given are up to three that HSE06 has lowest as the Fermi level crosses the gap of Si, with the one at its top, and the neutral one of a bare O vacancy. None under −4 was tried, and those over +4 only for some impurities and added protons. The defect's own images are removed by that model too, with static permittivities, and its cell is lined up with the clean stack at the far atoms. Each binding energy is calculated as a difference from the same line in a gas, and put on an absolute scale by the measured O 1s at 539.9 eV in H₂O (as given in Huang, J. Chem. Theory Comput., 20, 7990, 2024). A shift uses no measured value. The valence edge of Si is its bulk's, at the layer's middle in the clean stack, in each functional's own bands, and a crystal's includes spin–orbit coupling. Its distance from this cell's last filled level is our DFT code's, with r²SCAN's for PBEsol. A measurement from the Fermi level is higher by that level's height over the edge. Against measurements, this study's HSE06 values (r²SCAN's at metals) were off on average by 0.32 eV (28.4%) in 55 shifts of atoms at interfaces or defects (with the right sign in 50 of the 51 of 0.3 eV or more), 0.33 eV (12.1%) in 16 shifts between layers (with the right sign in 16 of the 16 of 0.3 eV or more) and 0.42 eV (42% of a typical shift of 1 eV) in 38 lines counted from another element's or from a metal's Fermi level. Our marks are 25% with nine right signs in ten for each of the first two groups, and 0.5 eV for the third. By those, the first misses. Without GeO₂'s values, whose miss led us to change Ge's PAW file, the first group was 0.29 eV (26.6%) off, and the first misses. 49 more measured values have no calculated one. A measured peak's assignment to a bonding is itself often inferred, and some were measured on another shell, as Ga's and Ge's 3d. Of the shifts in the first two groups, O's 12 were 0.50 eV (32.1%) off. As a test of the frozen core, HSE06's shifts between gas molecules were set against all-electron ΔSCF in PySCF: O 1s was, on average over 15 shifts, 0.02 eV (1%) off. Each value is one atom's, in one small model, and atoms of one bonding differ by a few tenths of an eV in a glass. The core is frozen but for the hole."], "members": [{"member": "a dangling bond on Si, backed by three Si (built at H104), 0.6 Å into the Si from interface 1: O103, 3.4 Å from the defect's centre, with bonds to two Si", "HSE06": -0.01, "r²SCAN": -0.02}, {"member": "a dangling bond on Si, backed by three Si (built at H116), 0.7 Å into the Si from interface 4: O115, 3.5 Å from the defect's centre, with bonds to two Si", "HSE06": -0.04, "r²SCAN": -0.05}, {"member": "a dangling bond on Si, backed by two Si and one O (built at H102), 0.6 Å into the Si from interface 1: O97, 1.7 Å from the defect's centre, with bonds to two Si", "HSE06": -0.12, "r²SCAN": -0.12, "PBEsol": -0.12}, {"member": "a dangling bond on Si, backed by two Si and one O (built at H114), 0.5 Å into the Si from interface 4: O110, 1.6 Å from the defect's centre, with bonds to two Si", "HSE06": -0.08, "r²SCAN": -0.09}], "agreement": {"margin": 0.1, "all methods": {"on_each_member's_sign": {"agree": 1, "disagree": 0, "too_close_to_tell": 3}, "on_each_pair's_order": {"agree": 0, "disagree": 0, "too_close_to_tell": 6}}, "r²SCAN against HSE06": {"on_each_member's_sign": {"agree": 1, "disagree": 0, "too_close_to_tell": 3}, "on_each_pair's_order": {"agree": 0, "disagree": 0, "too_close_to_tell": 6}, "mean_difference": -0.0075, "mean_absolute_difference_as_percent_of_the_mean_size": null, "mean_absolute_difference_in_changes_between_members_as_percent_of_their_mean_size": null}}}]}